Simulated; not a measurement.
{"formula": "LaNi2", "space_group": "Fd-3m", "property": "dilute substitutional solute", "of": {"solute": "Mg"}, "method": {"name": "r²SCAN supercell, relaxed in a fixed cell and corrected for its strain", "program": "dft", "known_error": "In pure non-magnetic metals, plain r²SCAN missed 22 measured heats of solution by 0.13 eV on average and up to 0.5, 32 changes of volume by 0.6 Å³ and up to 3.8, with transition metals' the worst, and 18 bindings with a vacancy by 0.07 eV and up to 0.2, and all three heats at saturation were 0.3 to 0.7 eV too high; no compound was checked."}, "notes": ["One atom of Mg took the place of one of La or Ni in a supercell of 48 atoms that repeats every 10.3 Å, and the atoms were relaxed in the fixed cell. Each of two unlike sites was calculated."], "structure": {"origin_choice": 2, "cell": {"a": 7.311}, "sites": [["La", "8a", 0.125, 0.125, 0.125], ["Ni", "16d", 0.5, 0.5, 0.5]], "relaxed_in": "r²SCAN", "starting_structure": "a calculated one from the Materials Project"}, "values": {"replaces": "La", "heat_of_solution_from_its_element_eV": -0.33, "chemical_potential_of_the_replaced_atom_for_that_heat_from_its_element_eV": -0.23, "heat_of_solution_at_saturation_eV": -0.14, "change_of_volume_Å3_per_solute_atom": -9.7, "strongest_binding_with_a_neighbouring_vacancy_that_is_not_rare_at_that_chemical_potential_eV": -0.02, "that_vacancy_is_of": "La"}, "ground_state": {"method": "r²SCAN", "program": "dft", "energy_above_hull_meV_per_atom": 25, "magnetic_order": "none"}, "notes_on_the_results": {"notes": ["Its heat of solution on La is −0.33 eV, counted from hcp Mg (space group P6_3/mmc), so dissolving it gives off heat. By these energies the host lies above a mixture of other phases, and so can't grow in equilibrium. The conditions that those would set stand in for its growth, with a chemical potential, counted from the element at 0 K, of −0.23 eV for La. The heat would be 0.74 eV on Ni. At saturation the heat on La is −0.14 eV, with chemical potentials, counted from the elements at 0 K, of −0.18 eV for Mg and −0.23 eV for La, in equilibrium with solid LaNi from the Materials Project, solid La₇Ni₁₆ from the Materials Project and solid La₂MgNi₂ from the Materials Project. With little or no cost even then, it may dissolve far beyond the dilute limit, or form a compound that isn't listed. The host lies 25 meV per atom above its competing phases of other formulas, and is taken as level with them for the chemical potentials, which is a convention: setting them by the host and some of those phases could move a heat by many times that much.", "With the Mg on La, relaxing moves the nearest atoms: 12 Ni by 0.05 Å inwards; 4 La by 0.12 Å inwards. The Mg stays on the site, and as nearest neighbours has 12 Ni at 2.98 Å and 4 La at 3.05 Å. By the cell's stress and the host's bulk modulus, each atom of Mg would shrink the crystal by 9.7 Å³, or 60% of a mean atom's volume. For the fixed cell's strain, 0.03 eV has been taken off its energy there. This state has no moments, and no run started with one on the solute.", "On Ni the Mg would change the volume by +12.7 Å³, and has 6 Ni at 2.63 Å and 6 La at 3.17 Å.", "Its binding energy with a vacancy of La at 3.17 Å is −0.02 eV, which is too little to tell from none. There the Mg, which is on La, moves 1.57 Å towards the empty site, which is 50% of the way. With other neighbours it is 0.09 eV for Ni at 3.03 Å. Each is counted from the solute and the vacancy in cells of their own, with every cell corrected for its strain. A lone vacancy takes −0.90 eV on La and 1.25 eV on Ni, in the growth for which the heat of solution is given. A kind that takes over 0.3 eV more than the cheapest is rare, and its binding doesn't count. In the cell that gives the binding of −0.02 eV, one La lies 6.1 Å away, about as far as the supercell reaches, yet its bond to one La, which is 5.2 Å from the defect, goes from 3.17 to 3.28 Å. So the distortion may be that of the defect and its copies together, and a lone one's may differ.", "No site between the atoms was calculated. Each cell was relaxed again after the Mg, or a lone vacancy's neighbour, had been pushed 0.3 Å off its place, so that no symmetry could hold it. That gained no more than 0.02 eV. A lower form may still have been missed. Zero-point motion and the entropy of vibrations are left out."]}, "run_times": {"this_property": ["Choice of a supercell: 3 s on 16 vCPUs (AMD EPYC).", "r²SCAN single point, 3 runs (6 atoms, 12×12×12 k-mesh): 11 to 16 s each on 4 vCPUs (Intel Xeon), summing to 38 s.", "r²SCAN single point, 12 runs: from 23 s (48 atoms, 3×3×3 k-mesh, spin-polarised) to 4.5 min (47 atoms, 6×6×6 k-mesh) on 16 vCPUs, summing to 16 min.", "r²SCAN relaxation in a fixed cell, 18 runs (3×3×3 k-mesh): from 17 s (48 atoms, 4 steps) to 2.8 min (47 atoms, 6 steps) on 16 vCPUs, summing to 17 min.", "Together these used 8.9 vCPU-hours.", "Its runs, timed or not, include those on the perfect crystal, but not any shared ones behind its elements' energies and its competing phases."]}}